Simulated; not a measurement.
{"formula": "Ga4SnO7", "space_group": "Pmn2_1", "property": "point defect", "of": {"defect": "Mg on Ga's site", "site": ["Ga", "4b", 0.2441, 0.681, 0.0185]}, "method": {"name": "r²SCAN supercell at one k-point, searched from several starting structures in PBEsol, corrected for its size, and set against HSE06's band edges", "program": "VASP 6.6.1, with our DFT code for the band edges and the permittivity, and pydefect 0.10.1 for the correction", "known_error": "Twenty-four acceptors' levels were 0.26 eV from measured ones on average, and mostly too deep; formation energies were 0.5 eV off for Schottky and Frenkel pairs, nearly all in halides, and a like calculation of neutral oxygen vacancies was 0.8 eV off."}, "notes": ["Charges from +1 to −1 were calculated, in a supercell of 96 atoms whose images lie 10.7 Å apart. There, at one mean-value k-point, away from Γ, VASP relaxed eleven defect structures with PBEsol, and then, with r²SCAN, the best at each charge that the defect held. A relaxation stops, often at its first step in the second functional, once it is predicted to gain under 4 meV more in the first or 8 meV in the second, and that gain is counted. One that runs out of steps may have up to 50 meV left. The size correction (after Kumagai and Oba) uses a static permittivity of 6.7 to 10.3 by axis. Of two sites it is on the one that is lowest at a charge of −1, by 0.10 eV in PBEsol. Its other charges were started only there, and on another site its levels may differ.", "Only the nearest neighbours are listed, so longer bonds may be left out.", "The remaining notes are on the crystal's structure and ground state.", "The gap in r²SCAN is typically 20 to 30% too narrow, by our tests."], "caution": "Some of these results are doubtful; see the notes after them.", "values": {"stable_charges": null, "transition_levels": null, "formation_energy_with_fermi_level_at_valence_band_top_eV": null, "formation_energy_with_fermi_level_in_mid_gap_eV": null}, "structure": {"cell": {"a": 12.953, "b": 5.329, "c": 5.065}, "sites": [["Ga", "4b", 0.1195, 0.1704, 0], ["Ga", "4b", 0.2441, 0.681, 0.0185], ["Sn", "2a", 0, 0.6689, 0.3467], ["O", "2a", 0, 0.329, 0.1061], ["O", "4b", 0.1188, 0.8344, 0.0965], ["O", "4b", 0.1425, 0.1784, 0.651], ["O", "4b", 0.2253, 0.3591, 0.1608]], "relaxed_in": "r²SCAN", "starting_structure": "a calculated one from the Alexandria database"}, "ground_state": {"method": "r²SCAN", "program": "our DFT code", "energy_above_hull_meV_per_atom": 95, "magnetic_order": "none"}, "notes_on_the_results": {"notes": ["The band edges are HSE06's, by our DFT code, 3.9 eV apart. Aligned by the mean electrostatic potential, HSE06's valence-band top lies 0.45 eV below r²SCAN's, and its conduction-band bottom 0.35 eV above r²SCAN's, whose gap is 3.09 eV with the supercell's settings. These values leave out spin–orbit coupling, which hardly changes the ground state's gap. Unless it is said below, a deep level stays put while those edges move, so its depth changes by that edge's shift.", "The defect's levels aren't settled, since at a charge of +1 the whole cell rearranged. Started from the same rearrangement, the perfect supercell gains nothing that matters in PBEsol, so the rearrangement is the defect's own, and reaches too far for this cell.", "The study goes on without counting those runs of the defect, so none of the numbers below is settled. As the Fermi level rises through the gap, the defect's charge goes from 0 to −1. (0/−1) lies 1.31 eV above the valence-band top and 2.59 eV below the conduction-band bottom: its hole traps itself on a single O (one with 1 Ga, 1 Mg and 1 Sn neighbours). That comes from the closed shell's own orbital, counted from the band edge, which avoids the self-interaction that spreads such a carrier. This level moves with that edge, so HSE06's shift is no part of its depth. A missing state could only deepen the acceptor level.", "At a charge of −1, it has 4 O at 1.91 to 1.95 Å, where Ga had 4 O at 1.78 to 1.88 Å. At a charge of 0 the defect has the trapped hole. 85% of its orbital is on one O. The O's bond to Ga, of 1.79 Å, lengthens by 0.07 Å, its bond to Mg, of 1.91 Å, lengthens by 0.06 Å, and its bond to Sn, of 2.51 Å, lengthens by 1.15 Å. The O moves 0.68 Å relative to those neighbours.", "Formation energy, not settled: 1.42 eV with the Fermi level in mid-gap (2.06 eV at the valence-band top and −0.53 eV at the conduction-band bottom), under the conditions of growth that favour the defect most, with chemical potentials, counted from the elements at 0 K, of −3.51 eV for Mg and −1.01 eV for Ga, in equilibrium with elemental Sn, solid Ga₂O₃ from the Materials Project, solid SnO₂ from the Materials Project and solid MgGa₂O₄ from OQMD. Where the energy is below zero, the defect would form until it had moved the Fermi level. These energies put the crystal 95 meV per atom above its competing phases of other formulas, so it is taken as level with them, which narrows the chemical potentials' range or fixes them.", "At a charge of 0 the defect can capture an electron from the conduction-band bottom, which frees 2.59 eV. Its luminescence isn't settled, since its levels aren't, so these numbers are only for information. The atoms then move, by 9.1 amu^½ Å in mass-weighted distance, and give 0.90 eV to phonons, so the emission peaks at 1.69 eV. Of that relaxation, 0.34 eV is the correction for the cell's size, mostly for the ions' polarisation beyond it. The motion and its forces are only those within the cell. By the forces that set off that motion, the phonons' mean energy is 60 meV, and so the Huang–Rhys factor is 15. That makes the band 0.55 eV wide at half its height in the cold, and 0.60 eV at 300 K. The two states' parabolas cross 0.79 eV up, which is the classical barrier to capture without light. Any error in HSE06's gap passes into these energies.", "At a charge of +1 at least one starting structure didn't settle, or rearranged the whole cell, and is left out. At a charge of +1, r²SCAN's own state would be stable. It is left out, since this method can't put a further hole's energy on the same footing as the trapped first one's, so the defect may well turn positive.", "These further numbers aren't settled. A state at a charge of +1 isn't counted, since this method can't put a further, loosely held hole on the same footing as the trapped first one. A state at a charge of +1 isn't counted, since the whole cell rearranged. If they are counted, then by r²SCAN's own states, at +1, 0 and −1, without the trapped one, (+1/0) lies 0.61 eV above the valence-band top, and the uncounted state at a charge of +1 misses being stable by 0.01 eV."]}, "run_times": {"this_property": ["Our DFT code, r²SCAN single point (24 atoms, 36 k-points): 19 s on 4 vCPUs (AMD EPYC).", "Our DFT code, HSE06 single point with band energies (24 atoms, 18 k-points, bands at 1 k-point): 94 s on 16 vCPUs (AMD EPYC).", "Our DFT code, r²SCAN single point with band energies (24 atoms, 64 k-points, bands at 4 k-points): 26 s on 4 vCPUs (AMD EPYC).", "Our DFT code, r²SCAN DFPT Γ-point phonons, permittivity and Born charges with their ground state (24 atoms, 36 k-points, further k-points of its own for the field's response): 2.2 min on 16 vCPUs (AMD EPYC).", "pydefect, finite-size charge corrections, 19 runs: 2 to 5 s each on 4 vCPUs, summing to 53 s.", "Its runs, timed or not, include those on the perfect crystal, and any on an element, but not those behind its hull of competing phases."]}}